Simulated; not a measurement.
{"formula": "ZrB", "space_group": "Pnma", "property": "plasma frequency and Fermi velocity", "method": {"name": "r²SCAN", "program": "The DFT code and BoltzTraP2 26.3.1", "known_error": "In our tests on 28 metals, its plasma frequencies missed the measured ones by 13% in the median and were mostly too high, most of all in the magnets Fe and FeSn, at 1.7 and 2.6 times the measured."}, "notes": ["BoltzTraP2 interpolated the bands from 300 irreducible k-points. The sums over the Fermi surface are at 300 K, without spin–orbit coupling. The plasma frequency is Drude's, unscreened. All electrons are taken to have one mean free path λ, which isn't calculated. Correlations that make electrons heavier are left out."], "caution": "The crystal's structure or ground state is in some doubt; see the notes after the results.", "values": {"plasma_frequency_eV": 4.4, "rms_fermi_velocity_1e5_m_per_s": 4.14, "resistivity_times_mean_free_path_1e-16_ohm_m2": 11.4, "lowest_plasma_frequency_eV": 3.41, "highest_plasma_frequency_eV": 5.67, "resistivity_times_mean_free_path_along_best_axis_1e-16_ohm_m2": 7.31, "resistivity_times_mean_free_path_along_worst_axis_1e-16_ohm_m2": 18.1}, "structure": {"cell": {"a": 6.624, "b": 3.254, "c": 5.045}, "sites": [["Zr", "4c", 0.1776, 0.25, 0.1279], ["B", "4c", 0.0274, 0.25, 0.5881]], "relaxed_in": "r²SCAN", "starting_structure": "a calculated one from the Alexandria database"}, "ground_state": {"method": "r²SCAN", "program": "dft", "energy_above_hull_meV_per_atom": 60, "magnetic_order": "none"}, "notes_on_the_results": {"notes": ["The plasma frequency is 5.67 eV along b, 3.80 along a and 3.41 along c, with a root mean square of 4.40. On their own k-mesh, these sums have 0.59 states per eV and atom at the Fermi level.", "The resistivity times λ is 7.31 × 10⁻¹⁶ Ω m² along b, 14.2 along a and 18.1 along c, with a harmonic mean of 11.4.", "The remaining notes are on the crystal's structure and ground state.", "Another structure of this formula, one from Alexandria in space group R-3m, lies 25 meV per atom below the crystal."]}, "run_times": {"this_property": ["r²SCAN single point with band energies (8 atoms, 400 k-points, bands at 128 k-points): 13 s on 4 vCPUs (AMD EPYC).", "r²SCAN single point with band energies, 2 runs (8 atoms, 400 k-points): 7 s (bands at 300 k-points) and 12 s (bands at 320 k-points) on 16 vCPUs (AMD EPYC).", "BoltzTraP2, band interpolation and Boltzmann transport, 2 runs (8 atoms, 5 bands): 4 s (300 irreducible k-points) and 5 s (128 irreducible k-points) on 4 vCPUs (AMD EPYC).", "Together these used 6.5 vCPU-minutes."]}}